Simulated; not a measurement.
{"formula": "LiGaCl3", "space_group": "Pnma", "property": "elastic stiffness", "method": {"name": "r²SCAN, from the stresses under strains of about 1% with the atoms relaxed, at 0 K", "program": "dft", "known_error": "In our tests of r²SCAN on semiconductors and insulators without moments, the bulk modulus was typically 6% from the measured one (167 crystals), and the shear modulus 4%, mostly too high (57)."}, "notes": ["The constants are the independent ones, in Voigt's notation, with x along a and y in the plane of a and b.", "The first three moduli are a polycrystal's, as Hill's means of Reuss's and Voigt's bounds, and they give the sound speeds and the Debye temperature. The hydrostatic bulk modulus is a single crystal's, in the limit of zero pressure. The minimum conductivity is Cahill's estimate of what vibrations alone would carry in the same solid fully disordered, at high temperature, and isn't the crystal's.", "An elastically stable crystal can still have unstable vibrations.", "The remaining notes are on the crystal's structure and ground state.", "The gap of a halide in r²SCAN is typically 25 to 35% too narrow, by our tests."], "structure": {"cell": {"a": 15.115, "b": 9.711, "c": 6.147}, "sites": [["Li", "8d", 0.1309, 0.0109, 0.1154], ["Ga", "4c", 0.0062, 0.25, 0.5484], ["Ga", "4c", 0.358, 0.25, 0.0857], ["Cl", "4c", 0.1122, 0.25, 0.2922], ["Cl", "4c", 0.3437, 0.25, 0.448], ["Cl", "8d", 0.0324, 0.0666, 0.7649], ["Cl", "8d", 0.2205, 0.5719, 0.4524]], "relaxed_in": "r²SCAN", "starting_structure": "a measured one from the Crystallography Open Database"}, "values": {"bulk_modulus_GPa": 20.8, "shear_modulus_GPa": 10.8, "young_modulus_GPa": 27.5, "poisson_ratio": 0.28, "elastically_stable": true, "elastic_constants_GPa": {"C11": 38.0, "C12": 12.6, "C13": 12.9, "C22": 32.6, "C23": 13.0, "C33": 39.8, "C44": 8.9, "C55": 10.5, "C66": 10.9}, "density_g_per_cm3": 2.69, "hydrostatic_bulk_modulus_GPa": 20.7, "bulk_modulus_bounds_GPa": [20.7, 20.8], "shear_modulus_bounds_GPa": [10.7, 10.9], "universal_anisotropy_index": 0.09, "bulk_over_shear_modulus": 1.93, "young_moduli_along_x_y_z_GPa": [31.3, 26.3, 32.7], "linear_compressibilities_along_x_y_z_per_TPa": [15.2, 19.2, 13.9], "longitudinal_sound_speed_km_per_s": 3.61, "transverse_sound_speed_km_per_s": 2.0, "mean_sound_speed_km_per_s": 2.23, "debye_temperature_K": 235, "minimum_lattice_thermal_conductivity_W_per_m_K": 0.53}, "ground_state": {"method": "r²SCAN", "program": "dft", "energy_above_hull_meV_per_atom": 0, "magnetic_order": "none"}, "run_times": {"this_property": ["r²SCAN relaxation in a fixed cell for the elastic constants, 7 runs (40 atoms, 24 k-points): from 38 s to 96 s (both of those: 6 steps) on 16 vCPUs, summing to 8.1 min."]}}